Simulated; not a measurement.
{"formula": "LaScO3", "space_group": "Pnma", "property": "point defect", "of": {"defect": "interstitial H"}, "method": {"name": "DD-RSH-CAM supercell at one k-point, with the atoms held where r²SCAN left them after a search in PBEsol, and corrected for its size", "program": "VASP 6.6.1, with our DFT code for the band gap and the permittivities, and pydefect 0.10.1 for the correction", "known_error": "Hydrogen's levels were 0.13 eV from measured ones on average in eight semiconductors, though in wide gaps it came out deep where a shallow state is also seen."}, "notes": ["Charges from +1 to −1 were calculated, in a supercell of 80 atoms whose images lie 11.4 Å apart. There, at one mean-value k-point, away from Γ, VASP relaxed twelve defect structures with PBEsol, and then, with r²SCAN, the best at each charge that the defect held. A relaxation stops, often at its first step in the second functional, once it is predicted to gain under 4 meV more in the first or 8 meV in the second, and that gain is counted. One that runs out of steps may have up to 50 meV left. The size correction (after Kumagai and Oba) uses a static permittivity of 29 to 31 by axis.", "VASP then ran DD-RSH-CAM on four of the defect's structures and on the perfect cell, with the atoms held. Those are the states that were stable in r²SCAN or might become so, and the hybrid hasn't tested any other charge. The valence-band top is the perfect cell's highest level, moved by r²SCAN's step from its k-point to the true top, and the gap of 7.2 eV is DD-RSH-CAM's by our DFT code. DD-RSH-CAM's share of exact exchange falls from 100% at short range to 22% at long range, which is the inverse of the crystal's electronic permittivity, and is half way between at 0.3 Å.", "Only its likeliest places were calculated, so a lower one may have been missed. Only the nearest neighbours are listed, so longer bonds may be left out.", "In our tests on nine oxides of Zn, Cd or main-group metals, DD-RSH-CAM's gap was always wider than the measured one, by 0.7 eV on average. So this gap may be too wide, and levels may lie nearer one edge or both than is given.", "The remaining notes are on the crystal's structure and ground state.", "The gap in r²SCAN is typically 20 to 30% too narrow, by our tests."], "caution": "Some of these results are doubtful; see the notes after them.", "values": {"host_band_gap_eV": 7.22, "stable_charges": [1, -1], "transition_levels": [{"charges": "+1/-1", "above_valence_band_eV": 4.86, "below_conduction_band_eV": 2.36}]}, "structure": {"cell": {"a": 5.796, "b": 8.097, "c": 5.678}, "sites": [["La", "4c", 0.0438, 0.25, 0.4891], ["Sc", "4a", 0, 0, 0], ["O", "4c", 0.4679, 0.25, 0.598], ["O", "8d", 0.2042, 0.5522, 0.7043]], "relaxed_in": "r²SCAN", "starting_structure": "a measured one from the Crystallography Open Database"}, "ground_state": {"method": "r²SCAN", "program": "our DFT code", "energy_above_hull_meV_per_atom": 0, "magnetic_order": "none"}, "notes_on_the_results": {"notes": ["As the Fermi level rises through the gap, the defect's charge goes from +1 to −1. (+1/−1) lies 4.86 eV above the valence-band top and 2.36 eV below the conduction-band bottom. It takes more than one electron at once (negative U), and there the charge 0 lies 1.38 eV higher.", "Counting from the valence-band top, the study from r²SCAN's energies, in HSE06's gap of 5.8 eV, has (+1/−1) at 3.94 eV. That puts (+1/−1) 1.90 eV below HSE06's conduction-band bottom.", "At a charge of +1, it has 1 O at 0.97 Å. At a charge of −1, it has 2 Sc at 2.08 to 2.26 Å, 3 O at 2.15 to 2.29 Å and 2 La at 2.29 to 2.32 Å.", "Much of the conduction-band bottom lies on La, whose 4f levels r²SCAN misplaces, so the defect's levels are less sure than usual."]}, "run_times": {"this_property": ["Our DFT code, r²SCAN DFPT permittivity and Born charges with their ground state (20 atoms, 36 k-points, further k-points of its own for the field's response): 14 s on 16 vCPUs (AMD EPYC).", "Our DFT code, RPA@r²SCAN dielectric matrix at one q-point with its ground state (20 atoms, 2 k-points, 1,112 empty bands, 150 eV screening cutoff): 23 s on 16 vCPUs (AMD EPYC).", "Our DFT code, DD-RSH-CAM single point (20 atoms, 24 k-points): 59 s on 16 vCPUs (AMD EPYC).", "Our DFT code, DD-RSH-CAM's screened stand-in single point with band energies (20 atoms, 24 k-points, bands at 4 k-points): 1.7 min on 16 vCPUs (AMD EPYC).", "Our DFT code, r²SCAN single point (20 atoms, 36 k-points): 10 s on 4 vCPUs (AMD EPYC).", "Our DFT code, HSE06 single point with band energies (20 atoms, 24 k-points, bands at 4 k-points): 71 s on 16 vCPUs (AMD EPYC).", "Our DFT code, r²SCAN single point with band energies (20 atoms, 90 k-points, bands at 4 k-points): 12 s on 4 vCPUs (AMD EPYC).", "Our DFT code, r²SCAN DFPT Γ-point phonons, permittivity and Born charges with their ground state (20 atoms, 36 k-points, further k-points of its own for the field's response): 31 s on 16 vCPUs (AMD EPYC).", "pydefect, finite-size charge corrections, 21 runs: 1 to 5 s each on 4 vCPUs, summing to 55 s.", "Its runs, timed or not, include those on the perfect crystal, and the semilocal search for the defect's structures."]}}